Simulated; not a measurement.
{"formula": "Ti2Mn3Fe", "space_group": "R-3m", "property": "Bader charges", "method": {"name": "r²SCAN, with Bader's analysis of the density", "program": "our DFT code", "known_error": "In our tests on over 100 crystals, our DFT code's and VASP's mean charges of an element differed by 0.01 e in the median, and by about 0.3 e at most, in perchlorates, where our DFT code's match a calculation with all the electrons."}, "notes": ["A Bader charge is not an oxidation state: in a salt it's usually smaller, and in an alloy it also counts how the atoms share the space.", "Our own script averages the atoms' charges, and gives any maximum of the density on a bond between two like atoms of a non-metal or metalloid to those atoms.", "Electrons between the atoms, as in an electride, count as an atom's unless the density has a maximum there.", "The remaining notes are on the crystal's structure and ground state.", "r²SCAN puts the magnetic metals Cr, Fe and Co too low in energy beside many of their compounds, so one that has been made can seem unstable, most of all where that element is among its competing phases.", "r²SCAN can give a metal moments that are too large, or that the real one lacks, and can choose the wrong order."], "values": {"mean_charges_e": {"Ti": 1.26, "Mn": -0.55, "Fe": -0.86}, "mean_basin_volumes_Å3": {"Ti": 10.8, "Mn": 14.3, "Fe": 14.8}}, "structure": {"cell": {"a": 4.867, "c": 11.624}, "sites": [["Ti", "6c", 0, 0, 0.375], ["Mn", "9d", 0.5, 0, 0.5], ["Fe", "3a", 0, 0, 0]], "relaxed_in": "r²SCAN", "starting_structure": "a calculated one from the Alexandria database"}, "ground_state": {"method": "r²SCAN", "program": "our DFT code", "energy_above_hull_meV_per_atom": 50, "magnetic_order": "ferrimagnetic"}, "run_times": {"this_property": ["Our DFT code, r²SCAN single point with Bader charges (6 atoms, 11×11×11 k-mesh, spin-polarised): 71 s on 4 vCPUs (AMD EPYC)."]}}